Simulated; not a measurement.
{"formula": "Ba2CaCrO6", "space_group": "Fm-3m", "property": "Bader charges", "method": {"name": "r²SCAN, with Bader's analysis of the density", "program": "our DFT code", "known_error": "In our tests on over 100 crystals, our DFT code's and VASP's mean charges of an element differed by 0.01 e in the median, and by about 0.3 e at most, in perchlorates, where our DFT code's match a calculation with all the electrons."}, "notes": ["A Bader charge is not an oxidation state: in a salt it's usually smaller, and in an alloy it also counts how the atoms share the space.", "Our own script averages the atoms' charges, and gives any maximum of the density on a bond between two like atoms of a non-metal or metalloid to those atoms."], "values": {"mean_charges_e": {"Ba": 1.6, "Ca": 1.55, "Cr": 2.31, "O": -1.18}, "mean_basin_volumes_Å3": {"Ba": 22.1, "Ca": 10.6, "Cr": 5.8, "O": 12.9}}, "structure": {"cell": {"a": 8.208}, "sites": [["Ba", "8c", 0.25, 0.25, 0.25], ["Ca", "4a", 0, 0, 0], ["Cr", "4b", 0.5, 0.5, 0.5], ["O", "24e", 0.2768, 0, 0]], "relaxed_in": "r²SCAN", "starting_structure": "a calculated one from the Open Quantum Materials Database"}, "ground_state": {"method": "r²SCAN", "program": "our DFT code", "energy_above_hull_meV_per_atom": 98, "magnetic_order": "none"}, "notes_on_the_results": {"notes": ["The remaining notes are on the crystal's structure and ground state.", "At its size, the gap in r²SCAN is typically 20 to 40% too narrow, by our tests, and can be under half the real one."]}, "run_times": {"this_property": ["Our DFT code, r²SCAN single point with Bader charges (10 atoms, 7×7×7 k-mesh): 10 s on 4 vCPUs (AMD EPYC)."]}}